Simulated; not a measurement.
{"formula": "LiLa5Te8", "space_group": "I-4", "property": "band gap under pressure", "method": {"name": "r²SCAN+rVV10, from cells of slightly less and more volume with the shape and atoms relaxed, at 0 K", "program": "dft", "known_error": "In our tests of r²SCAN on nine mostly stiff crystals without moments, the gap's dE/d ln V was on average 1.0 eV from the measured one and its dE/dP 7 meV per GPa, though a soft crystal's error per GPa can be many times that."}, "notes": ["The slopes leave out spin–orbit coupling, which can change them.", "The remaining notes are on the crystal's structure and ground state.", "The gap in r²SCAN+rVV10 is typically 20 to 30% too narrow, by our tests.", "With spin–orbit coupling a gap in r²SCAN+rVV10 is usually too narrow, so it needn't be nearer the real one than the gap without."], "caution": "Some of these results are doubtful; see the notes after them.", "values": {"gap_slope_with_pressure_meV_per_GPa": null, "gap_slope_with_log_volume_eV": null, "least_direct_gap_slope_with_log_volume_eV": 1.43, "hydrostatic_bulk_modulus_GPa": 49.1}, "structure": {"cell": {"a": 9.577, "c": 9.754}, "sites": [["Li", "2a", 0, 0, 0], ["La", "2c", 0, 0.5, 0.25], ["La", "8g", 0.126, 0.2531, 0.6294], ["Te", "8g", 0.0718, 0.3167, 0.9554], ["Te", "8g", 0.0766, 0.1782, 0.3101]], "relaxed_in": "r²SCAN+rVV10", "starting_structure": "a calculated one from the Alexandria database"}, "ground_state": {"method": "r²SCAN+rVV10", "program": "dft", "energy_above_hull_meV_per_atom": 8, "band_gap_eV": 1.37, "band_gap_with_spin_orbit_eV": 1.11, "magnetic_order": "none"}, "notes_on_the_results": {"notes": ["With 2% less and more volume (steps of 0.02 in ln V), and the shape and atoms relaxed, the pressure changes by +1.03 and −0.94 GPa, which is a bulk modulus of 49.1 GPa. Each 1% of volume changes a by 0.35% and c by 0.30%.", "The r²SCAN+rVV10 gap changes by −46 meV when squeezed and by +28 meV when stretched. Those make no single slope, as the top of the valence bands moves to another k-point when squeezed. The squeezed side alone gives a dE/d ln V of 2.31 eV and the stretched side 1.42, and neither counts as a result.", "The least direct gap changes by −29 meV when squeezed and by +28 meV when stretched, so its dE/d ln V is 1.43 eV and its dE/dP is −29.1 meV per GPa.", "Its elastic constants didn't settle whether the structure is mechanically stable, and these results are for it with its symmetry kept."]}, "run_times": {"this_property": ["r²SCAN+rVV10 relaxation in a fixed cell, 5 runs (14 atoms, 96 k-points): from 16 s (1 step) to 54 s (4 steps) on 16 vCPUs (Intel Xeon), summing to 2.9 min.", "r²SCAN+rVV10 single point with band energies, 3 runs (14 atoms, 3×3×3 k-mesh, bands at 32 k-points): 12 to 21 s each on 16 vCPUs (Intel Xeon), summing to 51 s.", "Together these used 60 vCPU-minutes."]}}